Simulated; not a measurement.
{"formula": "Tl2HgCl4", "space_group": "Pbam", "property": "orbital make-up of the electronic states", "method": {"name": "r²SCAN+rVV10, with Löwdin's projections of the states", "program": "our DFT code", "known_error": "In our tests on 61 crystals, our DFT code and VASP agreed within 0.05 eV on a centre and 1 point on a share nine times in ten, but another choice of orbitals often changes a share by 10 to 60% of itself, and typically moves a centre by 0.1 eV, or by 0.3 for an early metal's d and 0.7 for a metal's p."}, "notes": ["Our DFT code projects the states on free atoms' orbitals, made orthogonal by Löwdin's method, and our own script averages over energy, so counts and shares are approximate.", "A shell's centre is the mean energy of the middle 80% of its filled states, over all its element's atoms, and its marks are the means around their 10% and 90% points. Its count includes its share of the bonds, so a formally empty shell has one too.", "Energies are from the valence-band top, and states are counted down to −17 eV. A shell may have gaps between its marks, so its centre is a mean and needn't be a level. Weight in a distant band can pull a mark far out, and the centre too.", "The shares of the highest filled and the lowest empty state are means over any states that are degenerate with them. Those within 0.3 eV can differ, since a flatter band nearby can outweigh that state.", "These states are calculated without spin–orbit coupling, which would split Hg 5d and Tl 6p.", "The remaining notes are on the crystal's structure and ground state.", "Without spin–orbit coupling, the gap in r²SCAN+rVV10 of a halide of Tl or Pb is typically about 10% too narrow."], "caution": "Some of these results are doubtful; see the notes after them.", "structure": {"cell": {"a": 8.239, "b": 11.671, "c": 4.185}, "sites": [["Tl", "4g", 0.0805, 0.3299, 0], ["Hg", "2b", 0, 0, 0.5], ["Cl", "4g", 0.2, 0.0721, 0], ["Cl", "4h", 0.1347, 0.8049, 0.5]], "relaxed_in": "r²SCAN+rVV10", "starting_structure": "a calculated one, made by putting other elements into a structure from the Materials Project or the Crystallography Open Database and relaxing it with the learned potential PET-OMat"}, "values": {"filled_shells": {"Tl 6s": {"electrons_per_atom": 1.9, "centre_eV": -3.16, "lower_mark_eV": -4.8, "upper_mark_eV": -0.4}, "Tl 6p": {"electrons_per_atom": 0.8, "centre_eV": null, "lower_mark_eV": null, "upper_mark_eV": -1.2}, "Hg 5d": {"electrons_per_atom": 10.0, "centre_eV": -5.52, "lower_mark_eV": -6.0, "upper_mark_eV": -3.7}, "Cl 3p": {"electrons_per_atom": 5.5, "centre_eV": -2.04, "lower_mark_eV": -4.4, "upper_mark_eV": -0.6}}, "shares_within_0.3_eV_of_the_valence_band_top_percent": {"Cl 3p": 62, "Tl 6s": 32, "Hg 5d": 3, "Tl 6p": 2, "the rest": 1}, "shares_within_0.3_eV_of_the_conduction_band_bottom_percent": {"Cl 3p": 31, "Tl 6p": 6, "Tl 6s": 1, "Hg 5d": 1, "the rest": 61}, "shares_of_the_highest_filled_state_percent": {"Cl 3p": 63, "Tl 6s": 30, "Hg 5d": 4, "Tl 6p": 2, "the rest": 1}, "shares_of_the_lowest_empty_state_percent": {"Cl 3p": 30, "Tl 6p": 4, "Tl 6s": 2, "Hg 5d": 1, "the rest": 64}}, "ground_state": {"method": "r²SCAN+rVV10", "program": "our DFT code", "energy_above_hull_meV_per_atom": 22, "magnetic_order": "none"}, "notes_on_the_results": {"notes": ["Part of Tl 6p lies far down, among the s bands, which pull its lower mark down to −14.7 eV, and can pull its centre too, which comes out at −4.98 eV, so neither is given as a value.", "The rest of the states lies in shells that aren't named, such as most elements' outer s, or in no orbital, as between the atoms. At the conduction-band bottom it is so large that the named shells are a poor description. Most metals' empty p shells aren't projected on, so their neighbours' counts and shares take in part of that weight."]}, "run_times": {"this_property": ["Our DFT code, r²SCAN+rVV10 single point with density of states (14 atoms, 54 k-points, 455-point k-mesh for the density of states): 38 s on 16 vCPUs (Intel Xeon)."]}}